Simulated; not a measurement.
{"formula": "C7H7CeN2O8", "space_group": "P-1", "property": "electric field gradients and quadrupole couplings", "method": {"name": "r²SCAN+rVV10", "program": "dft", "known_error": "In our tests on 74 crystals, none a known magnet or with a U, 83 quadrupole couplings lay typically 10% from the measured ones, but small ones can be far off, and in four salts with nearly degenerate d orbitals Fe's Mössbauer splittings were mostly 1.6 to 3 times too large."}, "notes": ["The gradients are for atoms at rest. Vzz is the tensor's principal value of largest size. A coupling is the size of eQVzz/h, for the isotope's tabulated quadrupole moment Q (Stone, IAEA, INDC(NDS)-0833, 2021). A site's number counts its element's sites in the structure's order.", "Spin–orbit coupling is left out, which can move the gradients at and beside Ce. In our tests it moved some heavy elements' by next to nothing, and Bi's in Bi₂Se₃ by over half.", "The gradients are those of the magnetic state, whose order, uneven filling of the orbitals or slight distortion can give a site a gradient or an asymmetry that the structure's symmetry forbids. Where it makes a site's atoms differ, the largest is given. An NQR line leaves out the hyperfine field of that order, which would split it.", "Our tests had no ²H, and no ¹⁴N in a molecule. Where water or a CH₃, NH₃ or NH₄ group turns, a measured coupling is an average, and can be far smaller.", "The remaining notes are on the crystal's structure and ground state.", "r²SCAN leaves the 4f electron of trivalent Ce at the Fermi level, which can make an insulator a metal. A partly filled 4f shell has several states in r²SCAN, and a calculation can end in one that is up to 0.1 eV per atom above the lowest.", "Beside the open 4f shell of trivalent Ce, Eu or Yb, the gap in r²SCAN+rVV10 usually opens at the 4f levels, and was 4 to 8 times too narrow in our tests on five oxides.", "r²SCAN+rVV10 can choose the wrong magnetic order, or give one to a crystal that really has none."], "caution": "Some of these results are doubtful; see the notes after them.", "structure": {"cell": {"a": 7.821, "b": 8.589, "c": 8.662, "alpha": 115.48, "beta": 100.12, "gamma": 97.42}, "sites": [["Ce", "2i", 0.1641, 0.4202, 0.1755], ["C", "2i", 0.0719, 0.9953, 0.0715], ["C", "2i", 0.1096, 0.345, 0.7503], ["C", "2i", 0.2272, 0.221, 0.7462], ["C", "2i", 0.243, 0.0892, 0.5887], ["C", "2i", 0.4185, 0.1305, 0.9023], ["C", "2i", 0.4337, -0.0024, 0.7445], ["C", "2i", 0.4404, 0.5251, 0.5652], ["O", "2i", 0.0089, 0.3251, 0.6116], ["O", "2i", 0.0554, 0.8504, 0.0775], ["O", "2i", 0.0791, 0.7054, 0.7162], ["O", "2i", 0.1135, 0.467, 0.9026], ["O", "2i", 0.1927, 0.1318, 0.1708], ["O", "2i", 0.2832, 0.5268, 0.5019], ["O", "2i", 0.2978, 0.7279, 0.2512], ["O", "2i", 0.4922, 0.4392, 0.2784], ["N", "2i", 0.3121, 0.2395, 0.9037], ["N", "2i", 0.3441, 0.9756, 0.5881], ["H", "2i", 0.0236, 0.7184, 0.6135], ["H", "2i", 0.1608, 0.6315, 0.667], ["H", "2i", 0.1722, 0.0745, 0.4617], ["H", "2i", 0.226, 0.7768, 0.1864], ["H", "2i", 0.3233, 0.8156, 0.3794], ["H", "2i", 0.4931, 0.1509, 0.0299], ["H", "2i", 0.4782, 0.0902, 0.2554]], "relaxed_in": "r²SCAN+rVV10", "starting_structure": "a measured one from the Crystallography Open Database"}, "values": {"sites": {"Ce": {"Vzz_1e21_V_per_m2": null}, "C1": {"Vzz_1e21_V_per_m2": 3.68, "asymmetry": 0.26}, "C2": {"Vzz_1e21_V_per_m2": 3.56, "asymmetry": 0.36}, "C3": {"Vzz_1e21_V_per_m2": 2.38, "asymmetry": 0.71}, "C4": {"Vzz_1e21_V_per_m2": 3.22, "asymmetry": 0.59}, "C5": {"Vzz_1e21_V_per_m2": 3.19, "asymmetry": 0.67}, "C6": {"Vzz_1e21_V_per_m2": 3.29, "asymmetry": 0.66}, "C7": {"Vzz_1e21_V_per_m2": 3.76, "asymmetry": 0.26}, "O1": {"Vzz_1e21_V_per_m2": -12.3, "asymmetry": 0.44, "isotope": "17O", "quadrupole_coupling_size_MHz": 7.64, "highest_NQR_line_MHz": 2.21}, "O2": {"Vzz_1e21_V_per_m2": -11.3, "asymmetry": 0.69, "isotope": "17O", "quadrupole_coupling_size_MHz": 6.97, "highest_NQR_line_MHz": 1.94}, "O3": {"Vzz_1e21_V_per_m2": -12.8, "asymmetry": 0.81, "isotope": "17O", "quadrupole_coupling_size_MHz": 7.95, "highest_NQR_line_MHz": 2.17}, "O4": {"Vzz_1e21_V_per_m2": -10.4, "asymmetry": 0.88, "isotope": "17O", "quadrupole_coupling_size_MHz": 6.46, "highest_NQR_line_MHz": 1.74}, "O5": {"Vzz_1e21_V_per_m2": -12.2, "asymmetry": 0.5, "isotope": "17O", "quadrupole_coupling_size_MHz": 7.57, "highest_NQR_line_MHz": 2.17}, "O6": {"Vzz_1e21_V_per_m2": -11.5, "asymmetry": 0.57, "isotope": "17O", "quadrupole_coupling_size_MHz": 7.13, "highest_NQR_line_MHz": 2.02}, "O7": {"Vzz_1e21_V_per_m2": -12.5, "asymmetry": 0.82, "isotope": "17O", "quadrupole_coupling_size_MHz": 7.74, "highest_NQR_line_MHz": 2.11}, "O8": {"Vzz_1e21_V_per_m2": -12.6, "asymmetry": 0.39, "isotope": "17O", "quadrupole_coupling_size_MHz": 7.79, "highest_NQR_line_MHz": 2.27}, "N1": {"Vzz_1e21_V_per_m2": -9.03, "asymmetry": 0.44, "Vzz_axis": "at 57° to its shortest bond (to C)", "isotope": "14N", "quadrupole_coupling_size_MHz": 4.46, "highest_NQR_line_MHz": 3.83}, "N2": {"Vzz_1e21_V_per_m2": -9.23, "asymmetry": 0.4, "Vzz_axis": "at 58° to its shortest bond (to C)", "isotope": "14N", "quadrupole_coupling_size_MHz": 4.56, "highest_NQR_line_MHz": 3.87}, "H1": {"Vzz_1e21_V_per_m2": 3.62, "asymmetry": 0.12, "isotope": "2H", "quadrupole_coupling_size_MHz": 0.25, "highest_NQR_line_MHz": 0.195}, "H2": {"Vzz_1e21_V_per_m2": 3.53, "asymmetry": 0.11, "isotope": "2H", "quadrupole_coupling_size_MHz": 0.244, "highest_NQR_line_MHz": 0.19}, "H3": {"Vzz_1e21_V_per_m2": 2.75, "asymmetry": 0.07, "isotope": "2H", "quadrupole_coupling_size_MHz": 0.19, "highest_NQR_line_MHz": 0.146}, "H4": {"Vzz_1e21_V_per_m2": 3.48, "asymmetry": 0.1, "isotope": "2H", "quadrupole_coupling_size_MHz": 0.241, "highest_NQR_line_MHz": 0.187}, "H5": {"Vzz_1e21_V_per_m2": 2.61, "asymmetry": 0.18, "isotope": "2H", "quadrupole_coupling_size_MHz": 0.18, "highest_NQR_line_MHz": 0.143}, "H6": {"Vzz_1e21_V_per_m2": 2.83, "asymmetry": 0.06, "isotope": "2H", "quadrupole_coupling_size_MHz": 0.196, "highest_NQR_line_MHz": 0.15}, "H7": {"Vzz_1e21_V_per_m2": 2.69, "asymmetry": 0.08, "isotope": "2H", "quadrupole_coupling_size_MHz": 0.186, "highest_NQR_line_MHz": 0.143}}}, "ground_state": {"method": "r²SCAN+rVV10", "program": "dft", "energy_above_hull_meV_per_atom": 148, "magnetic_order": "ferromagnetic", "kind_of_order_is_decided_in_this_method": false}, "notes_on_the_results": {"notes": ["In 10²¹ V/m², Vzz comes out as +7.46 (asymmetry 0.52) at Ce. That isn't given as a value, since the f shell may be partly filled, and this calculation can't be relied on for which of its orbitals are filled.", "By Löwdin's projections, N1's p orbital along the axis of Vzz holds 1.55 electrons, and the two across it 1.14 each on average; N2's p orbital along the axis of Vzz holds 1.56 electrons, and the two across it 1.14 each on average. These counts move charge from anions to cations, so they compare only between sites with like neighbours, and to about 0.03 electron. In our tests such counts followed large changes of a gradient, but not always those of about 10%.", "Where the asymmetry is near 1, Vzz's sign and axis say little.", "The remaining notes are on the crystal's structure and ground state.", "Its volume ends 5% smaller than in the measured structure from which it began. The calculation leaves out thermal and zero-point expansion.", "The magnetic order is undecided, since the lowest states are too close to rank with confidence.", "The magnetic order is in doubt, since the runs that ranked the orders may have filled the orbitals differently."]}, "run_times": {"this_property": ["r²SCAN+rVV10 single point with electric field gradients, with its SCF unconverged, 2 runs (50 atoms, 96 k-points, spin-polarised): 10 to 19 min each on 16 vCPUs (AMD EPYC).", "r²SCAN+rVV10 single point with electric field gradients (50 atoms, 96 k-points, spin-polarised): 5.1 min on 32 vCPUs (AMD EPYC).", "r²SCAN+rVV10 single point, with its SCF unconverged (50 atoms, 96 k-points, spin-polarised): 9.0 min on 16 vCPUs (AMD EPYC).", "r²SCAN+rVV10 single point (50 atoms, 96 k-points, spin-polarised): 4.3 min on 32 vCPUs (AMD EPYC).", "Together these used 15 vCPU-hours."]}}